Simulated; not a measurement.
{"property": "binding of a point defect to a dislocation", "host": "C", "host_structure": "diamond-cubic", "dislocation": "90° Shockley partial", "burgers_vector": "1/6⟨112⟩, 1.45 Å long", "line": "⟨110⟩", "glide_plane": "{111}", "form": "glide set, with the double-period reconstruction", "defect": "Al in place of C", "series": ["Substitutes for C, and its vacancy, at the 90° Shockley partial (double period) in diamond, by defect", "Al in place of C at the dislocations of diamond, by dislocation", "Substitutional Al at the 90° Shockley partial (double period) in diamond-cubic elements, by host"], "definition": "The defect's energy in the perfect crystal less that at its best place found at the core, each over the same cell without it, so that a positive value means attraction. The defect is defined by the atoms added and removed, and may take any shape. The main value has the Fermi level at the middle of each method's own gap, and on each side the charge that HSE06 makes stable there, among those found. The cores' own bands keep their filling.", "cell": "A periodic cell of 576 atoms, 10.1 Å long along the line, has two straight dislocations of opposite sign, joined by a ribbon of intrinsic stacking fault. Each lies 12 Å from the nearest other, and the cell was strained to cancel its mean stress, except along the line. One dislocation takes the defect.", "method": "Plane-wave PAW DFT in our DFT code, at 0 K, with no vibrations or spin–orbit coupling. Every run has a cutoff of 330 eV (the middle of its fade, and below the program's default for many elements) and Gaussian smearing of 0.01 eV. r²SCAN relaxed the structures, at its own lattice. The values in HSE06 and a dielectric-dependent r²SCAN hybrid (17.3% exact exchange, which is 1/ε∞ in r²SCAN) are single points on those. Each supercell's energy follows our DFT code's search for lower electronic states, magnetic ones included. The reference is a perfect supercell of 576 atoms with the same length along the line. Forces are under 0.02 eV/Å, at the k-point (¼, ¼, ¼). Charged cells have Kumagai and Oba's correction, with r²SCAN's static permittivity (a mean of 5.8), and the two cells are aligned by the potential at the atoms farthest from the cores. A charge counts only where our own test finds its carriers bound to the defect, and not spread through the cell or along a core. A carrier that only a hybrid's own relaxation would trap is missed.", "search": "At the core the learned potential PET-MAD made 79 relaxations, from unlike sites and from random leaps. At each charge of the main search another learned potential relaxed 59 starts. DFT relaxed 12 structures: the lowest of those and some sites picked for their strain or bonding, and at other charges its own lowest and some with a bond opened. The perfect crystal was searched likewise, with 7 in DFT.", "known_errors": "This kind of calculation missed its small check against measurements. In Si, r²SCAN binds neutral O 44% and neutral B 90% more strongly than measured, and neutral Au 53% more weakly, though measurements average over sites. A weaker check of sites, mostly against images of nitride alloys, passed with 9 of 10: in eight cases in GaN, AlN and diamond (four from one experiment) r²SCAN puts the solute on the observed side of the core, as its size alone would, and in GaN it picks the dislocation that gathers more Al, but not the one that gathers more Mg. Binding energies in other hosts, and the charge levels, are unchecked. In 15 repeats, a cell with 1.8 times the atoms changed r²SCAN's binding by 0.025 eV (3%) on average, and by up to 0.08 eV (20%) for a charged dopant in GaAs. In 5, a longer line changed it by 0.016 eV (1%) on average. In 29 random cases, two searches from different seeds, one twice as wide and neither with exchanges of atoms, gave main values within 0.05 eV in 25. For a vacancy and an interstitial in SiC they differed by 0.6 and 0.7 eV (19 and 66%). In 6 cases the energy at some charge differed by over 0.1 eV, so the other charges and the levels are less sure. On 67 bindings in 14 semiconductors, r²SCAN in VASP differed by 0.024 eV (2%) on average, and at most by 0.18 eV (43%), for Cu in InP. That leaves out five in which VASP ended in another spin state, and those in which it gave no value. In 58 tests of r²SCAN, PBEsol and RPBE on small cells, these settings gave forces within 0.5% of those at 600 eV with the default cores.", "charge": {"at_the_core": -1, "in_the_perfect_crystal": -1}, "binding_energy_eV": {"r²SCAN": 3.46, "HSE06": 3.51, "dielectric-dependent r²SCAN hybrid": 3.55}, "agreement": "All find attraction. They span 0.09 eV, or 3% of their mean size.", "by_charge": {"+3": {"r²SCAN at the core": "not calculated", "r²SCAN in the perfect crystal": "leaves holes in a band"}, "+2": {"r²SCAN at the core": "not calculated", "r²SCAN in the perfect crystal": "leaves holes in a band"}, "+1": {"r²SCAN at the core": "4 C at 1.80–1.88 Å, 0.0 μB, but not stable while the clean core is neutral, so the core itself may hold these carriers", "r²SCAN in the perfect crystal": "4 C at 1.77–1.80 Å, 2.0 μB"}, "0": {"r²SCAN at the core": "4 C at 1.84–1.86 Å, 1.0 μB", "r²SCAN in the perfect crystal": "4 C at 1.77–1.81 Å, 1.0 μB", "binding_eV": {"r²SCAN": 3.53, "HSE06": 3.62}}, "−1": {"r²SCAN at the core": "4 C at 1.81–1.85 Å, 0.0 μB", "r²SCAN in the perfect crystal": "4 C at 1.77 Å, 0.0 μB", "binding_eV": {"r²SCAN": 3.46, "HSE06": 3.51}}}, "charge_levels": {"about": "Transitions between the charges that count, in eV above the perfect crystal's valence edge, so with no shallow, hydrogen-like ones. HSE06 has only the charges that r²SCAN makes stable in or near its gap, at the core or in the crystal. The core's are given only within the window in which the clean core stays neutral, as judged by the clean array's bands and by opening a bond to trap two carriers.", "r²SCAN": {"crystal's_gap": 4.38, "in_the_perfect_crystal": {"0/−1": 0.64}, "window": [0.01, 3.88], "at_the_core": {"0/−1": 0.71}, "binding_eV_with_the_Fermi_level_at_the_window's_ends": [3.53, 3.46]}, "HSE06": {"crystal's_gap": 5.29, "in_the_perfect_crystal": {"+1/0": 0.08, "0/−1": 0.92}, "window": [0.01, 4.81], "at_the_core": {"0/−1": 1.04}, "binding_eV_with_the_Fermi_level_at_the_window's_ends": [3.55, 3.51]}}, "by_place": {"about": "r²SCAN's binding at each unlike place that it relaxed, with the charge −1 there and in the perfect crystal.", "columns": ["x from the core's middle (Å)", "y", "the clean site's volume (% over the crystal's)", "nearest atoms", "binding (eV)"], "rows": [[1.5, 1.9, 11.8, "4 C at 1.81–1.85 Å", 3.46], [0.1, 1.5, 10.9, "4 C at 1.81–1.83 Å", 2.97], [-0.8, 1.9, 9.0, "4 C at 1.79–1.85 Å", 2.97], [0.5, -0.6, 2.6, "4 C at 1.75–1.84 Å", 1.93], [5.8, -6.2, -0.3, "4 C at 1.77 Å", -0.08, "between the dislocations"], [-1.4, -2.7, -7.9, "4 C at 1.74–1.75 Å", -1.86]]}, "structures_in_r²SCAN": {"about": "Of the main states. Atoms are given in Å from the guest, with z along the line, and at the core y normal to {111}. The crystal's nearest neighbours are 1.54 Å apart. A Löwdin charge depends on its basis, and suits only a comparison of the two places.", "clean_core": {"period_ang": 5.03, "in_5.03_ang_of_line": {"rings_of_3_4_5_or_7_atoms": {"5": 4, "7": 8}, "atoms_without_their_four_usual_neighbours": {}}, "shortest_and_longest_bonds_ang": {"C–C": [1.48, 1.71]}, "least_and_greatest_bond_angle_deg": [94, 133]}, "at_the_core": {"ang_from_the_core's_middle": 2.4, "side": "away from the extra half-plane (stretched)", "clean_site's_Voronoi_volume_percent_over_the_crystal's": 11.8, "clean_site's_neighbours": {"C": 4}, "electron's_potential_energy_at_the_clean_site_over_the_far_atoms'_eV": -0.42, "nearest_atoms": "4 C at 1.81–1.85 Å", "ang_off_its_site": 0.1, "host_atoms_that_moved_over_0.3_bonds": 0, "Lowdin_charge_e": 0.98, "moment_added_to_the_cell_muB": 0.0, "charge_correction_eV": 0.19, "atoms": ["Al 0.00 0.00 0.00", "C 1.03 -0.46 1.41", "C 1.05 -0.47 -1.41", "C 0.03 1.85 0.00", "C -1.77 -0.55 0.08", "C 0.16 0.12 -2.53", "C 1.09 -1.96 1.23", "C 0.16 0.12 2.56", "C -2.26 0.05 -1.23", "C 0.45 -2.59 -0.18", "C -2.28 0.06 1.33", "C -0.70 2.24 1.27", "C -0.70 2.25 -1.26", "C 1.21 -1.99 -1.36", "C 2.39 0.16 1.29", "C 1.52 2.26 0.00", "C 2.40 0.16 -1.29"]}, "in_the_perfect_crystal": {"nearest_atoms": "4 C at 1.77 Å", "ang_off_its_site": 0.0, "host_atoms_that_moved_over_0.3_bonds": 0, "Lowdin_charge_e": 1.05, "moment_added_to_the_cell_muB": 0.0, "charge_correction_eV": 0.2, "atoms": ["Al 0.00 0.00 0.00", "C 0.84 -0.59 1.44", "C 0.84 -0.59 -1.44", "C -1.67 -0.59 0.00", "C 0.00 1.77 0.00", "C 0.02 -0.02 2.56", "C 0.02 -0.02 -2.56", "C -2.23 -0.02 1.27", "C -2.23 -0.02 -1.27", "C -0.73 2.11 1.27", "C -0.73 2.11 -1.27", "C 1.47 2.11 0.00", "C -1.50 -2.08 0.00", "C 2.22 -0.02 1.30", "C 2.22 -0.02 -1.30", "C 0.75 -2.09 1.30", "C 0.75 -2.09 -1.30"]}}, "run_times": ["r²SCAN relaxation of the host alone in the dipole's cell, with a search for lower electronic states, in our DFT code (576 atoms): 310 s on 8 vCPUs (AMD EPYC).", "a search of a defect's sites and shapes, with the learned potential PET-MAD, 2 runs (576 atoms): 275 to 575 s each on 16 vCPUs (AMD EPYC, Intel Xeon).", "r²SCAN relaxation of the defect in the dipole's cell, with a search for lower electronic states, in our DFT code, 12 runs (576 atoms): 14 to 46 s each on one H100.", "relaxations with a learned potential, and not DFT, 9 runs (576 atoms): 7 to 27 s each on one shared H100.", "HSE06 single point of the defect in the dipole's cell, with a search for lower electronic states, in our DFT code, 3 runs (576 atoms): 22 to 58 s each on one H100.", "HSE06 single point of the host alone in the dipole's cell, with a search for lower electronic states, in our DFT code (576 atoms): 22 s on one H200.", "r²SCAN relaxation of carriers that the clean core traps, in the dipole's cell, with a search for lower electronic states, in our DFT code, 2 runs (576 atoms): 314 to 429 s each on 8 vCPUs (AMD EPYC).", "dielectric-dependent r²SCAN hybrid single point of the defect in the dipole's cell, with a search for lower electronic states, in our DFT code (576 atoms): 28 s on one H100.", "dielectric-dependent r²SCAN hybrid single point of the host alone in the dipole's cell, with a search for lower electronic states, in our DFT code (576 atoms): 29 s on one H100.", "r²SCAN relaxation of the host alone in the perfect supercell, with a search for lower electronic states, in our DFT code (576 atoms): 261 s on 8 vCPUs (AMD EPYC).", "r²SCAN relaxation of the defect in the perfect supercell, with a search for lower electronic states, in our DFT code, 3 runs (576 atoms): 409 to 3,984 s each on 8 vCPUs (AMD EPYC).", "r²SCAN relaxation of the defect in the perfect supercell, with a search for lower electronic states, in our DFT code, 4 runs (576 atoms): 15 to 99 s each on one H100.", "HSE06 single point of the defect in the perfect supercell, with a search for lower electronic states, in our DFT code, 3 runs (576 atoms): 22 to 104 s each on one H100.", "HSE06 single point of the host alone in the perfect supercell, with a search for lower electronic states, in our DFT code (576 atoms): 25 s on one H200.", "dielectric-dependent r²SCAN hybrid single point of the defect in the perfect supercell, with a search for lower electronic states, in our DFT code (576 atoms): 28 s on one H100.", "dielectric-dependent r²SCAN hybrid single point of the host alone in the perfect supercell, with a search for lower electronic states, in our DFT code (576 atoms): 42 s on one H200."]}